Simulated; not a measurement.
{"formula": "CoRuSi", "space_group": "P4/nmm", "property": "magnetic ground state among collinear orders", "method": {"name": "r²SCAN", "program": "dft", "known_error": "On metals of V to Ni other than oxides and halides in our tests, it told rightly whether a magnet has a net moment or is an antiferromagnet in 82 of 96, made strong magnets' net moments 14% too large on average, and gave moments to 13 of 22 that have no magnetic order. Its competing phases and elements may have used any of our builds. Put on one zero, their energies agreed within 0.13 meV per atom in nine of ten, but about one magnetic run in fifty ended in another state."}, "notes": ["The moments are spins alone, and a site's is that within a sphere whose radius is about 0.4 of its atom's shortest bond.", "r²SCAN puts the magnetic metals Cr, Fe and Co too low in energy beside many of their compounds, so one that has been made can seem unstable, most of all where that element is among its competing phases.", "Plain r²SCAN's moments in the antiferromagnetic metals that we tested were about right where the measured ones are large, but 1 to 2 μB too high where those are about 2 μB or less. Plain r²SCAN also gives moments, small or large, to many metals that have no magnetic order."], "caution": "Some of these results are doubtful; see the notes after them.", "values": {"magnetic_order": "antiferromagnetic", "kind_of_order_is_decided_in_this_method": true, "net_moment_μB_per_formula_unit": 0.0, "site_moments_μB": {"Co": [1.31, -1.31], "Ru": [0.74, -0.74], "Si": [0.04, -0.04]}, "list_of_orders": [{"order": "the ground state's order (spins opposed in none of the Co–Co pairs at 2.49 Å, all of the Ru–Ru pairs at 3.11 Å, all of the Co–Ru pairs at 4.26 Å and none of the Ru–Ru pairs at 4.74 Å)", "energy_meV_per_magnetic_atom": -9.2}, {"order": "parallel spins", "energy_meV_per_magnetic_atom": 0}, {"order": "spins opposed in half of the Co–Co pairs at 2.49 Å, half of the Ru–Ru pairs at 3.11 Å, 3/4 of the Co–Ru pairs at 4.26 Å and half of the Ru–Ru pairs at 4.74 Å (0.9 μB on Co and 0.4 μB on Ru)", "energy_meV_per_magnetic_atom": 33}]}, "structure": {"origin_choice": 2, "cell": {"a": 3.52, "c": 5.905}, "sites": [["Co", "2a", 0.75, 0.25, 0], ["Ru", "2c", 0.25, 0.25, 0.3416], ["Si", "2c", 0.25, 0.25, 0.7419]], "relaxed_in": "r²SCAN", "starting_structure": "a calculated one from the Alexandria database"}, "ground_state": {"method": "r²SCAN", "program": "dft", "energy_above_hull_meV_per_atom": 115}, "notes_on_the_results": {"notes": ["By their coarse meshes of k-points, the list's energies can be several meV off.", "Spins are parallel out to 2.68 Å, and opposed in all of the Ru–Ru pairs at 3.11 Å and in none of the Co–Co pairs at 3.52 Å. The spins form (001) layers 2.0 Å apart, three up and three down.", "This is the lowest state found from 14 collinear starts. The list's distances and energies, per Co or Ru atom, are from rougher runs with fewer k-points, on the structure relaxed from parallel spins. With the two compared states relaxed and with the full k-points, this state lies 9.8 meV per Co or Ru atom below parallel spins. The list leaves out further states, from +34 up.", "The ground state leaves out spin–orbit coupling, which is strong on Ru, and can change or remove the moments, and with them the order and any gap."]}}